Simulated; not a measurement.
{"formula": "Sr2FeSnO6", "space_group": "P4/mmm", "property": "magnetic ground state among collinear orders", "method": {"name": "r²SCAN+U (U = 2.5 eV on Fe)", "program": "dft", "known_error": "On oxides and halides with a U in our tests, it told rightly whether a magnet has a net moment or is an antiferromagnet in 158 of 184, missed measured ordered moments by 0.3 μB on average, and gave an order to 10 of 11 that really have none. Its competing phases and elements may have used any of our builds. Put on one zero, their energies agreed within 0.13 meV per atom in nine of ten, but about one magnetic run in fifty ended in another state."}, "notes": ["The moments are spins alone, and a site's is that within a sphere whose radius is about 0.4 of its atom's shortest bond.", "The values with spin–orbit coupling rest on a further run, with no atom moved and the spins started along c. All the others leave it out.", "The polarisation is averaged over about 0.1 eV."], "caution": "Some of these results are doubtful; see the notes after them.", "structure": {"cell": {"a": 5.595, "c": 3.982}, "sites": [["Sr", "2e", 0, 0.5, 0.5], ["Fe", "1a", 0, 0, 0], ["Sn", "1c", 0.5, 0.5, 0], ["O", "1b", 0, 0, 0.5], ["O", "1d", 0.5, 0.5, 0.5], ["O", "4j", 0.2433, 0.2433, 0]], "relaxed_in": "r²SCAN+U (U = 2.5 eV on Fe)", "starting_structure": "a calculated one from the Alexandria database"}, "values": {"magnetic_order": "ferromagnetic", "kind_of_order_is_decided_in_this_method": true, "net_moment_μB_per_formula_unit": 4.0, "magnetisation_T": 0.37, "site_moments_μB": {"Fe": 3.56}, "spin_polarisation_at_fermi_level_percent": 100, "whole_band_gap_of_the_insulating_spin_eV": 1.86, "with_spin_orbit": {"sizes_of_spin_moments_μB": {"Fe": 3.55}, "net_spin_moment_μB_per_formula_unit": 4.0}, "without_it_on_the_same_k_points": {"sizes_of_spin_moments_μB": {"Fe": 3.55}, "net_spin_moment_μB_per_formula_unit": 4.0}, "list_of_orders": [{"order": "parallel spins", "energy_meV_per_magnetic_atom": 0}, {"order": "spins opposed in none of the Fe–Fe pairs at 3.98 Å and 1/4 at 5.59 Å", "energy_meV_per_magnetic_atom": 13.1}, {"order": "spins opposed in none of the Fe–Fe pairs at 3.98 Å and half at 5.59 Å", "energy_meV_per_magnetic_atom": 21}, {"order": "spins opposed in none of the Fe–Fe pairs at 3.98 Å and all at 5.59 Å", "energy_meV_per_magnetic_atom": 91}, {"order": "spins opposed in all of the Fe–Fe pairs at 3.98 Å and none at 5.59 Å", "energy_meV_per_magnetic_atom": 147}]}, "ground_state": {"method": "r²SCAN+U", "program": "dft", "energy_above_hull_meV_per_atom": 60}, "notes_on_the_results": {"notes": ["By their coarse meshes of k-points, the list's energies can be several meV off.", "Another structure of this formula, one from the Materials Project in space group Cmmm, lies 19 meV per atom below the crystal.", "The pairs that O bridges at over 140° are Fe–O–Fe at 3.98 Å (180°).", "This is the lowest state found from eight collinear starts. The list's distances and energies, per Fe, are from rougher runs with fewer k-points, on the structure relaxed from parallel spins. With the two compared states relaxed and with the full k-points, the best other state of short period (spins opposed in none of the pairs at 3.98 Å and half at 5.59 Å) lies 23 meV per Fe higher. An order that turns over less often, as with two layers up and two down, or unevenly, as with one spin in four, lies closer to parallel spins, at +14.3 meV per Fe with the full k-points, but isn't counted as the best other state. The list leaves out further states, from +169 up.", "The Fe ions lie on a symmetry axis and, by a rough count from the net moment, may have their d level partly filled, and no run started from a Jahn–Teller distortion that alternates from ion to ion. So r²SCAN+U could have missed a gap that needs such a distortion, or an order of the orbitals or charges.", "The electrons with a U may settle in several states, and this is the lowest that a search found in this cell.", "It is a half-metal, with its gap in the minority spin.", "The crystal comes out as a metal with its U, which suits insulators: a U favours moments, and an order of charges or orbitals that would open a gap can be missed."]}}